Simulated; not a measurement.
{"formula": "Tl9GdTe6", "space_group": "I4/m", "property": "magnetic ordering temperature, exchange couplings and magnons", "method": {"name": "r²SCAN+rVV10 fit to collinear orders' energies, with a classical Monte Carlo", "program": "The DFT code and UppASD 6.0.2", "known_error": "Our tests had too few crystals with such spins to give its error."}, "notes": ["These values belong to the calculated collinear order, which may well not be the real one, and another order would have others.", "The couplings are from the energies of collinear orders, with the relaxed crystal held. 6 runs were made, in cells of up to 32 atoms. The k-meshes have 24 to 36 points.", "The Curie–Weiss temperature is much rougher than an ordering temperature, and can have the wrong sign where couplings compete.", "With the same couplings, quantum spins S would have mean-field and Curie–Weiss temperatures (S + 1)/S times as large as these classical ones.", "The model leaves out the spins' dipolar energy, which matters where they order at a few kelvin.", "The values leave out spin–orbit coupling.", "The remaining notes are on the crystal's structure and ground state.", "Without spin–orbit coupling, a narrow gap in r²SCAN+rVV10 of a compound of Sb, Te, Hg or Tl can be too wide as well as too narrow.", "With spin–orbit coupling a gap in r²SCAN+rVV10 is usually too narrow, so it needn't be nearer the real one than the gap without.", "r²SCAN+rVV10 can choose the wrong magnetic order, or give one to a crystal that really has none."], "caution": "Some of these results are doubtful; see the notes after them.", "structure": {"cell": {"a": 8.886, "c": 13.161}, "sites": [["Tl", "2a", 0, 0, 0], ["Tl", "16i", 0.1392, 0.3456, 0.1602], ["Gd", "2b", 0, 0, 0.5], ["Te", "4e", 0, 0, 0.264], ["Te", "8h", 0.1762, 0.6502, 0]], "relaxed_in": "r²SCAN+rVV10", "starting_structure": "a calculated one from the Materials Project"}, "values": {"curie_temperature_K": null}, "ground_state": {"method": "r²SCAN+rVV10", "program": "dft", "energy_above_hull_meV_per_atom": 0, "magnetic_order": "ferromagnetic", "kind_of_order_is_decided_in_this_method": false}, "notes_on_the_results": {"notes": ["The fit is too poor for any of the figures below to be given as a value. Such a misfit comes from couplings of more than two spins, from orbitals that are filled differently in different orders, or from longer couplings than could be fitted.", "They are fitted to E = −Σ J e·e over pairs of unit vectors, so a positive J favours parallel spins. There are 2 couplings, out to 9.1 Å, which take in those of longer bonds. Of the couplings, 1 is too small to tell from none, and taken as none. The fit misses the energies by 0.16 meV per spin, where those energies span 0.29 meV per spin. The spins are Gd 7.0 μB, by the orders' net moments.", "The chief couplings in meV, each with the first atom's number of such neighbours: Gd–Gd −0.01 (8 at 9.10 Å).", "All of one atom's couplings add up to: Gd −0.09 meV.", "Cooled in UppASD, the model ends in another collinear order, 0.09 meV per spin below this order. In that state the Gd–Gd pairs at 9.10 Å that are parallel in this order have a mean cosine of −1.00. The gain is under twice what the fit misses its own energies by, so it doesn't show which state is really lower.", "In a classical Monte Carlo (UppASD) the cooled state orders at 0.26 K, against 0.34 K in mean field. That state isn't the collinear order that was calculated. The order's stiffness depends on distant couplings, which stand in for all longer ones, so the Monte Carlo's figure is rough. The Curie–Weiss temperature is −0.34 K.", "The remaining notes are on the crystal's structure and ground state.", "The magnetic order is undecided, since the lowest states are too close to rank with confidence. The spins lie 8.9 Å or more apart and hardly couple, so they would be paramagnetic at all but the lowest temperatures."]}, "run_times": {"this_property": ["r²SCAN+rVV10 single point, 6 runs (32 atoms, spin-polarised): from 20 s to 30 s (both of those: 24 k-points) on 16 vCPUs (AMD EPYC), summing to 2.5 min.", "UppASD, classical Heisenberg Monte Carlo temperature scan with the model's ground state (1 spin and 4 couplings per cell, supercells of some thousands of spins): 25 s on 16 vCPUs (AMD EPYC).", "Together these used 46 vCPU-minutes."]}}